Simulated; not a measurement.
{"formula": "SnI2O6F2", "space_group": "P2_1", "property": "Mössbauer parameters", "of": {"nucleus": "119Sn"}, "method": {"name": "r²SCAN+rVV10", "program": "dft", "known_error": "In our tests its isomer shifts missed 27 measured ones by 0.12 mm/s on average, and its splittings were typically a quarter off, and too large for tin(II)."}, "notes": ["The parameters are for atoms at rest. Velocities are for the γ ray of 23.87 keV. The splitting has the sign of eQVzz, for the excited level's tabulated quadrupole moment Q of −132 mb (Stone, IAEA, INDC(NDS)-0833, 2021).", "The isomer shift is against CaSnO₃ or SnO₂, from the density at the nucleus by a straight line that is fitted to the measured shifts of 27 sites. How well it ranks similar crystals hasn't been tested.", "Spin–orbit coupling is left out, which can move the gradients at and beside Sn and I. In our tests it moved some heavy elements' by next to nothing, and Bi's in Bi₂Se₃ by over half.", "The remaining notes are on the crystal's structure and ground state.", "The gap in r²SCAN+rVV10 is typically 20 to 30% too narrow, by our tests."], "structure": {"cell": {"a": 5.421, "b": 9.868, "c": 6.157, "beta": 104.79}, "sites": [["Sn", "2a", 0.1947, 0, 0.289], ["I", "2a", 0.1966, 0.3885, 0.358], ["I", "2a", 0.4115, 0.619, 0.0592], ["O", "2a", 0.0512, 0.8741, 0.4869], ["O", "2a", 0.1393, 0.5667, 0.2856], ["O", "2a", 0.1402, 0.607, 0.8092], ["O", "2a", 0.3463, 0.1349, 0.1058], ["O", "2a", 0.4628, 0.4025, 0.6116], ["O", "2a", 0.4769, 0.4412, 0.1241], ["F", "2a", 0.0978, 0.8634, 0.0479], ["F", "2a", 0.2931, 0.1363, 0.5338]], "relaxed_in": "r²SCAN+rVV10", "starting_structure": "a measured one from the Crystallography Open Database"}, "values": {"sites": {"Sn": {"isomer_shift_mm_per_s": -0.09, "quadrupole_splitting_mm_per_s": 0.28, "Vzz_1e21_V_per_m2": -3.3, "asymmetry": 0.5, "Vzz_axis": "towards a neighbouring O"}}}, "ground_state": {"method": "r²SCAN+rVV10", "program": "dft", "energy_above_hull_meV_per_atom": 0, "magnetic_order": "none"}, "notes_on_the_results": {"notes": ["By Löwdin's projections, Sn's valence shell holds 0.78 s and 1.38 p electrons, of which the p orbital along the axis of Vzz holds 0.49 electrons, and the two across it 0.45 each on average. These counts move charge from anions to cations, so they compare only between sites with like neighbours, and to about 0.03 electron. In our tests an imbalance of under 0.2 electron followed the gradient poorly. In a few test crystals an s electron was worth about +3.6 mm/s of shift, and a p electron −0.4."]}, "run_times": {"this_property": ["r²SCAN+rVV10 single point with electric field gradients (22 atoms, 126 k-points): 26 s on 16 vCPUs (AMD EPYC).", "r²SCAN+rVV10 single point (22 atoms, 126 k-points): 36 s on 16 vCPUs (AMD EPYC).", "Together these used 17 vCPU-minutes."]}}